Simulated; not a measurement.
{"formula": "Nb4Cr2Si5", "space_group": "Ibam", "property": "vacancy", "of": {"defect": "Cr vacancy", "charge": 0}, "method": {"name": "r²SCAN supercell, relaxed in a fixed cell", "program": "dft", "known_error": "In 25 pure metals the vacancy's energy was 0.3 eV from the measured one on average and up to 1.1 eV off; no alloy or metallic compound was checked, and of magnetic compounds only two oxides, whose O vacancies were 0.3 and 0.9 eV too high."}, "notes": ["It is in an antiferromagnetic supercell of 88 atoms that repeats every 9.3 Å.", "In the compound the chemical potential of Cr is at most its element's, and wherever it is lower, the vacancy costs less by as much.", "The remaining notes are on the crystal's structure and ground state.", "r²SCAN puts the magnetic metals Cr, Fe and Co too low in energy beside many of their compounds, so one that has been made can seem unstable, most of all where that element is among its competing phases.", "r²SCAN can give a metal moments that are too large, or that the real one lacks, and can choose the wrong order."], "values": {"formation_energy_with_its_atom_put_in_its_element_eV": 1.34, "the_same_with_no_atom_moved_eV": 1.62, "element_as": "antiferromagnetic bcc Cr (space group Im-3m)", "change_of_net_moment_muB": 2.2}, "structure": {"cell": {"a": 7.912, "b": 16.273, "c": 4.953}, "sites": [["Nb", "8j", 0.1152, 0.1423, 0], ["Nb", "8j", 0.2446, 0.4357, 0], ["Cr", "8g", 0, 0.3065, 0.25], ["Si", "4a", 0, 0, 0.25], ["Si", "8j", 0.0808, 0.5678, 0], ["Si", "8j", 0.2075, 0.7817, 0]], "relaxed_in": "r²SCAN", "starting_structure": "a calculated one from the Materials Project"}, "ground_state": {"method": "r²SCAN", "program": "dft", "energy_above_hull_meV_per_atom": 21, "magnetic_order": "antiferromagnetic"}, "notes_on_the_results": {"notes": ["Relaxing moves the nearest atoms: 6 Si by 0.02 to 0.16 Å inwards; 2 Cr by 0.03 Å inwards.", "A learned potential (PET-OMat) gave DFT its first guess, and found no other low minimum by pushing the atoms around this vacancy."]}, "run_times": {"this_property": ["The learned potential PET-OMat, relaxations of a supercell with a vacancy (87 atoms, 1 defect position): 37 s on 16 vCPUs (AMD EPYC).", "r²SCAN relaxation in a fixed cell, 2 runs (18 k-points, spin-polarised): 3.5 min (88 atoms, 4 steps) and 8.3 min (87 atoms, 5 steps) on 16 vCPUs (Intel Xeon).", "r²SCAN single point, 4 runs (spin-polarised): from 34 s (44 atoms, 36 k-points) to 9.5 min (87 atoms, 108 k-points) on 16 vCPUs (Intel Xeon), summing to 15 min.", "Together these used 7.3 vCPU-hours.", "Its runs, timed or not, include those on the perfect crystal, but not any shared ones behind its element's energy."]}}